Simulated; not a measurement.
{"title": "A matched pair for the selective deposition of HfO₂: Hf(NMe₂)₄, with aniline as the inhibitor, on W(110) and on HfO₂", "precursor": "Hf(NMe₂)₄ [tetrakis(dimethylamido)hafnium]", "inhibitor": "aniline", "co-reactant": "H₂O [water]", "series": ["Selective deposition: Hf(NMe₂)₄ [tetrakis(dimethylamido)hafnium], after aniline, on two surfaces. The first is each member in turn, and the second is amorphous HfO₂ with 6.7 OH per nm²", "Selective deposition: each precursor, after aniline, on two surfaces. The first is bare W(110), and the second is amorphous HfO₂ with 6.7 OH per nm²", "Selective deposition: Hf(NMe₂)₄ [tetrakis(dimethylamido)hafnium], after each inhibitor, on two surfaces. The first is bare W(110), and the second is amorphous HfO₂ with 6.7 OH per nm²", "Selective deposition: Hf(NMe₂)₄ [tetrakis(dimethylamido)hafnium], after aniline, on two surfaces. The first is bare W(110), and the second is each member in turn"], "method": "Plane-wave PAW DFT, on periodic slabs. Learned potentials quenched any glass and proposed the poses and paths, and r²SCAN+rVV10 refined the lowest, so it gives the structures, bond lengths and charges. The other functionals' energies are single points on those structures, with hybrids only where the slab has a gap. A lower pose or path may exist, and only a few sorts of first reaction were searched. On a layer those were up to three sorts at what is left of the surface, and one attack on the inhibitor.", "known_errors": "Such calculations failed our test of whether they predict a measured selectivity. A kinetic rule, which we fixed beforehand, turned their energies into a call of growth on one surface, on the other, or with no selectivity. It was right for 22 of 50 published cases (44%), where always saying “no selectivity” is right for 25. Of the 25 selective cases it got 6 and had 3 backwards, and it called 9 of the other 25 selective. Where all the functionals agreed it was right for 19 of 38. On 24 further cases it got 11, as does that same guess. This tests the slabs, the energies and that rule together, and says nothing of any one energy's accuracy. The simpler comparisons of rates that are given here weren't tested themselves, and neither they nor the methods' agreement should be read as a forecast of whether or where a film grows. Each surface is one small, ideal patch, which is taken to stay as it is. A rate is that of the most reactive site that was found, however scarce, so a face with few such sites can seem as reactive as one with many. Steps, grain boundaries, dirt, later reactions, the precursor's decomposition in the gas and the growth of nuclei are left out, so a ratio of first steps' rates isn't a film's selectivity. This method's transition states missed our check against measurements: r²SCAN+rVV10 put 18 of 19, mostly of small molecules on silicon and metals, lower against the gas than experiments do, and was off by 0.38 eV on average (76% of their mean size, or 3.7 decades in a rate at 250 °C), and rev-vdW-DF2 by 0.30 eV (59%). A second check judged r²SCAN+rVV10's mean errors by pass marks that we fixed beforehand. Its measurements are mostly of small molecules, and its desorptions mostly of weakly bound ones, near 200 K. The 55 free-energy barriers to desorption from metals were 22% off, mostly too high, which passes, but is no better than guessing one value for all (rev-vdW-DF2 was 30% off, mostly too low, and misses). Without Au and Ag r²SCAN+rVV10's error is 32%, which would miss. The 31 on bare oxides and graphite were 18% off, which passes (rev-vdW-DF2 was 29% off, and misses). The 20 prefactors of desorption were 1.5 decades off, mostly too high, which only just passes, but is no better than guessing one value for all. The 16 free-energy barriers to a first reaction on metals were 26% off, mostly too low, which misses (rev-vdW-DF2 was 26% off, mostly too low, and misses). The 14 free-energy barriers to a layer's decomposition on metals were 51% off, mostly too high, which misses, and is no better than guessing one value for all (rev-vdW-DF2 was 50% off, and misses). The worst was four times too high, in a perfect layer that left its fragments no free site, and 3 more layers gave no value. The 10 chances that a precursor reacts at a collision were 4.2 decades off, too high in 8, which misses, and is no better than guessing one value for all (rev-vdW-DF2 was 4.0 decades off, too high in 8, and misses). About half of those references are our estimates from the dose that saturates a face, whereas the calculation is for its best site. The 12 chances that H₂ or CH₄ reacts at a collision with a metal were 1.6 decades off, too high in 12, which passes (rev-vdW-DF2 was 1.0 decades off, too high in 10, and passes). The 43 full layers' densities were 27% off, which misses. On metals the outcome was right for 42 of 43 molecules that react on heating, and 18 of 27 that leave whole, which misses. Another 5 of its slowest cases hadn't ended. No rate was checked for a precursor of Mo, Ru or Hf, on a native oxide, or for any precursor on a layer.", "definitions": "Energies are electronic ones, in eV, with no zero-point term. A binding energy, a top and a reaction energy count from the surface and the molecule apart, and are negative where they lie lower. A reaction's top is its highest saddle, or what stands in for one, and its products may lie higher still. Its barrier is that top above the whole molecule's bound state, as it's given. No barrier was searched between that state and the gas or a path's start, so the desorption barrier is taken as the binding's size. A reaction's values are those of the site where its path was followed, and its product may lie lower at another. A table of the fastest reaction's rates takes each method's own fastest at each temperature. But on a layer each reaction's way in from the gas was followed too, and gives the top where it's the harder step. A layer's loss counts from the intact layer, with any co-reactant apart. It's that of one of the better-held molecules, so a weaker one may go sooner, and the last ones later. A method that has no value for it is given r²SCAN+rVV10's in the fates. Those and the uptakes are a freshly dosed layer's, before any co-reactant. A star marks what is bound to the surface, and ·H a molecule or ligand that has taken up a hydrogen.", "rates": {"about": "Rates are by transition-state theory, from each named method's energies on r²SCAN+rVV10's structures, with a value for each temperature. The spread is the range of the methods' logarithms. rev-vdW-DF2 and optB88-vdW are close kin, so their agreement shows little. Gases are ideal, with their translation, rigid rotation, symmetry number and spin. Calculated vibrations are r²SCAN+rVV10's harmonic ones, of the whole molecule and of the surface's light atoms that it engages. A small imaginary one counts as real, and any under 50 cm⁻¹ is raised to that. Estimated vibrations come from a rule of ours, which turns a gas's rigid motions into soft vibrations and is fitted to calculated ones, so their prefactors are only typical ones. On 919 calculated states, most of them outside that fit, it misses the free energy's thermal part by 12% on average (about 13-fold in a rate at 280 °C), and by far more with bulky ligands, so it's shifted to match a like calculated state where there is one. For a bulky precursor that is bonded or reacting on an insulator's layer, that shift instead comes from fits of ours to how tightly its structure is held, made on about 4,000 calculated states. With each face left out in turn, they miss those states' thermal part by 5% on average (about threefold in a rate at 250 °C). They're less sure in the most crowded states, and at a top that is no saddle. On a conductor's layer the same fits are used, and are less sure, since they were made on insulators. They're corrected there by half of their mean miss on the clean face, for that precursor or else for others. Every site is taken to cover 0.2 nm², to match the calculated one, to ignore its neighbours and to trap each molecule that strikes it while it's empty. Desorption follows from that by detailed balance. “At once” marks a constant over kT/h, about 10¹³ s⁻¹, where this theory fails and no spread is given. A reaction's rate is how fast an unreacted site is converted for good, if that were its only reaction. A product can fall back until its by-product leaves, or until a further step uses it up, which is assumed to take a second. Only the time that a site spends unreacted is counted, so a rate can exceed that step's. A layer's group that leaves as a molecule counts as lost only once it's in the gas. An H atom that splits off an arriving molecule on a metal is assumed not to return. The rate includes the wait for a molecule, so it can't exceed the collisions, and methods that all reach that limit may still differ on the barrier. Tunnelling, other conformers and a weakly bound molecule's free gliding are left out, so the spread isn't the whole error. These are single steps on an ideal face, and not rates of growth.", "celsius": [150, 250, 350], "pressures_Pa": {"precursor": 10, "inhibitor": 100, "co-reactant": 100}}, "surfaces": {"W(110)": {"is": "bare W(110)", "work_function_eV": {"r²SCAN+rVV10": 4.99}}, "HfO₂": {"is": "amorphous HfO₂ with 6.7 OH per nm²", "note": "This is one patch of 1.2 nm² of one glass, whose sites differ from each other and from other patches'.", "slab's_band_edges_from_the_vacuum_eV": {"r²SCAN+rVV10": {"highest_filled": -5.69, "lowest_empty": -1.4}, "HSE06-D3(BJ)": {"highest_filled": -6.39, "lowest_empty": -1.07}}}}, "precursor_on_the_clean_surfaces": {"W(110)": {"cell": "1.13 nm², 64 atoms before the gas, 3×3 k-points and 510 eV", "whole_molecule": {"held_by": "3 bonds between its Hf and the face's W and 3 bonds between its N and the face's W", "shortest_distances_Å": {"its Hf to the face's W": 2.97, "its N to the face's W": 2.3}, "its_most_stretched_bond": "Hf–N, by 7%", "bader_charge_of_the_bound_molecule_e": -0.37, "binding_energy_eV": {"r²SCAN+rVV10": -4.02, "rev-vdW-DF2": -3.41, "optB88-vdW": -3.36, "spread": "0.66 eV (16%)"}, "vibrations": "calculated", "desorption": {"log10_rate_constant_per_second": {"r²SCAN+rVV10": [-23.7, -14.6], "rev-vdW-DF2": [-16.6, -8.8, -3.6], "optB88-vdW": [-15.9, -8.3, -3.2]}}}, "fastest_reaction_by_r²SCAN+rVV10_at_250_C": {"equation": "Hf(NMe₂)₄ → C₈H₂₃HfN₄* + H*, by C–H scission", "sort": "scission of one of its C–H bonds", "lengths_at_its_top_Å": {"C–H, parting": 1.48}, "bader_charge_of_the_gas's_atoms_at_its_end_e": -1.24, "reaction_energy_eV": {"r²SCAN+rVV10": -4.89, "rev-vdW-DF2": -4.13, "optB88-vdW": -3.96, "spread": "0.93 eV (19%)"}, "vibrations": "calculated"}, "other_reactions": [{"equation": "Hf(NMe₂)₄ → Hf(NMe₂)₃* + NMe₂*", "doubts": ["Some of these results are doubtful; see the notes after them."], "r²SCAN+rVV10": {"reaction_energy_eV": -4.24}, "notes_on_the_results": {"doubts": ["At 250 °C its product mostly falls back.", "One of its bonds parts where no saddle was located, so its saddle is that of another stage."]}}]}, "HfO₂": {"cell": "1.19 nm², 105 atoms before the gas, 1×1 k-points and 540 eV", "doubts": ["Some of these results are doubtful; see the notes after them."], "whole_molecule": {"held_by": "1 bond between its Hf and the face's O, 1 bond between its N and the face's Hf and 1 hydrogen bond between its N and the face's H", "shortest_distances_Å": {"its Hf to the face's O": 2.13, "its N to the face's Hf": 2.33, "its N to the face's H": 1.88}, "its_most_stretched_bond": "Hf–N, by 11%", "bader_charge_of_the_bound_molecule_e": 0.07, "binding_energy_eV": {"r²SCAN+rVV10": -2.19, "rev-vdW-DF2": -1.83, "optB88-vdW": -2.14, "HSE06-D3(BJ)": -2.18, "ωB97M-V": -2.24, "spread": "0.41 eV (19%)"}, "vibrations": "calculated", "desorption": {"log10_rate_constant_per_second": {"r²SCAN+rVV10": [-2.5, 2.2, 5.5], "rev-vdW-DF2": [5.7, 8.3], "optB88-vdW": [-1.9, 2.7, 5.9], "HSE06-D3(BJ)": [-2.4, 2.3, 5.5], "ωB97M-V": [-3.2, 5.0]}}}, "fastest_reaction_by_r²SCAN+rVV10_at_250_C": {"equation": "O–H* + Hf(NMe₂)₄ → O–Hf(NMe₂)₃* + HNMe₂", "doubts": ["Some of these results are doubtful; see the notes after them."], "sort": "exchange of its NMe₂ with the face's O–H", "lengths_at_its_top_Å": {"O–H, parting": 1.1, "Hf–O, forming": 2.56}, "desorption_barrier_of_the_by_product_eV": {"r²SCAN+rVV10": 1.08, "rev-vdW-DF2": 0.94, "optB88-vdW": 1.08, "HSE06-D3(BJ)": 0.92, "ωB97M-V": 1.17, "spread": "0.25 eV (23%)"}, "vibrations": "calculated and estimated", "notes_on_the_results": {"doubts": ["Another proposed path, which might be lower, came to nothing in DFT."]}}, "other_reactions": [{"equation": "Hf(NMe₂)₄ → HfC₈H₂₄N₄(H)*, with what it took from the face in brackets", "no_result": "DFT followed it, but its top, its product or its rate was unsound, so its values are left out. As calculated it wasn't clearly faster than those that are given, though it might be."}, {"equation": "Hf(NMe₂)₄ → Hf(NMe₂)₃* + NMe₂*", "no_result": "DFT followed it, but its top, its product or its rate was unsound, so its values are left out. As calculated it wasn't clearly faster than those that are given, though it might be."}], "notes_on_the_results": {"doubts": ["The face has rearranged under the bound molecule, in that 1 of its Hf–O bonds parted. The binding includes that, and no barrier to it was searched for."]}}}, "inhibitor_on_the_clean_surfaces": {"W(110)": {"cell": "1.13 nm², 64 atoms before the gas, 3×3 k-points and 510 eV", "whole_molecule": {"held_by": "10 bonds between its C and the face's W and 1 bond between its N and the face's W", "shortest_distances_Å": {"its C to the face's W": 2.19, "its N to the face's W": 2.28}, "its_most_stretched_bond": "C–C, by 6%", "bader_charge_of_the_bound_molecule_e": -1.12, "binding_energy_eV": {"r²SCAN+rVV10": -3.68, "rev-vdW-DF2": -3.2, "optB88-vdW": -2.91, "spread": "0.77 eV (21%)"}, "vibrations": "calculated", "desorption": {"log10_prefactor_per_second_at_250_C": 19.5, "log10_rate_constant_per_second": {"r²SCAN+rVV10": [-24.6, -16.1, -10.4], "rev-vdW-DF2": [-18.8, -11.5, -6.5], "optB88-vdW": [-15.3, -8.7, -4.2], "spread": [9.3, 7.4, 6.2]}}}, "fastest_reaction_by_r²SCAN+rVV10_at_250_C": {"equation": "aniline → NHPh* + H*, by N–H scission", "doubts": ["Some of these results are doubtful; see the notes after them."], "sort": "scission of its N–H bond", "lengths_at_its_top_Å": {"N–H, parting": 1.38}, "bader_charge_of_the_gas's_atoms_at_its_end_e": -1.82, "reaction_energy_eV": {"r²SCAN+rVV10": -3.94, "rev-vdW-DF2": -3.4, "optB88-vdW": -3.14, "spread": "0.80 eV (20%)"}, "vibrations": "calculated", "log10_prefactor_per_second_at_250_C": 13.5, "notes_on_the_results": {"doubts": ["By r²SCAN+rVV10 at 250 °C its H could return within a second, so its rate holds only if that H is carried off.", "Its reaction energy is that of a lower form of the product, to which no way was calculated."]}}, "other_reactions": [{"equation": "aniline → C₆H₆N* + H*, by C–H scission", "r²SCAN+rVV10": {"reaction_energy_eV": -3.82}}]}, "HfO₂": {"cell": "1.19 nm², 105 atoms before the gas, 1×1 k-points and 540 eV", "whole_molecule": {"held_by": "1 bond between its N and the face's Hf and 1 hydrogen bond between its H and the face's O", "shortest_distances_Å": {"its N to the face's Hf": 2.45, "its H to the face's O": 1.93}, "bader_charge_of_the_bound_molecule_e": 0.05, "binding_energy_eV": {"r²SCAN+rVV10": -1.4, "rev-vdW-DF2": -1.18, "optB88-vdW": -1.42, "HSE06-D3(BJ)": -1.54}, "vibrations": "calculated", "desorption": {"log10_prefactor_per_second_at_250_C": 18.3, "log10_rate_constant_per_second": {"r²SCAN+rVV10": [3.1, 6.0, 8.0], "rev-vdW-DF2": [5.7, 8.1, 9.7], "optB88-vdW": [2.8, 5.8, 7.8], "HSE06-D3(BJ)": [1.4, 4.7, 6.9], "ωB97M-V": [1.9, 5.1, 7.2], "spread": [3.4, 2.8]}}}, "fastest_reaction_by_r²SCAN+rVV10_at_250_C": {"equation": "OH* + aniline → NHPh* + H₂O", "sort": "condensation of its N–H with the face's O–H group", "lengths_at_its_top_Å": {"N–H, parting": 1.44, "H–O, forming": 1.11, "Hf–N, forming": 2.28}, "reaction_energy_with_the_by_product_in_the_gas_eV": {"r²SCAN+rVV10": 0.28, "rev-vdW-DF2": 0.39, "optB88-vdW": 0.29, "HSE06-D3(BJ)": 0.1, "ωB97M-V": 0.25, "spread": "0.29 eV (104%)"}, "desorption_barrier_of_the_by_product_eV": {"r²SCAN+rVV10": 0.63, "rev-vdW-DF2": 0.58, "optB88-vdW": 0.65, "HSE06-D3(BJ)": 0.58, "ωB97M-V": 0.6, "spread": "0.07 eV (11%)"}, "vibrations": "calculated", "log10_prefactor_per_second_at_250_C": 13.2}, "other_reactions": [{"equation": "aniline → aniline*, which only swaps a proton with the face", "doubts": ["Some of these results are doubtful; see the notes after them."], "r²SCAN+rVV10": {"reaction_energy_eV": -1.37}, "notes_on_the_results": {"doubts": ["At 250 °C its product mostly falls back.", "Its saddle is very loose, or another motion's.", "Bonds other than its own changed too, and the energies include that.", "Its product is the whole molecule again, so its energy is no scission's, and its rate is only that of the swap."]}}]}}, "inhibitor_layers": {"W(110)": {"form": "a layer of C₆H₆N from aniline, held by N–W and C–W bonds (aniline → C₆H₆N* + ½ H₂)", "molecules_in_the_cell": 4, "molecules_per_nm2": 2.7, "height_Å": 3.5, "bonds_to_the_face": {"N–W": {"for_each_molecule": 2.0, "mean_Å": 2.21}, "C–W": {"for_each_molecule": 6.0, "mean_Å": 2.4}}, "share_of_the_face_hidden_from_above": 0.9, "widest_opening_from_above_Å": 1.9, "widest_opening_with_one_missing_Å": 4.2, "energy_of_adding_the_first_eV": {"r²SCAN+rVV10": -3.16, "rev-vdW-DF2": -2.84, "optB88-vdW": -2.62, "spread": "0.54 eV (17%)"}, "loss_by_H₂O": {"equation": "C₆H₆N* + H₂O → aniline + OH*", "doubts": ["Some of these results are doubtful; see the notes after them."], "note": "In r²SCAN+rVV10 its top is crossed far faster than this, and the rate is set by the escape of what leaves.", "vibrations": "calculated", "notes_on_the_results": {"doubts": ["The layer is crowded, in that its weakest molecule gains 1.6 eV less than a lone one in r²SCAN+rVV10. Any one molecule's loss can relieve that, so a fast loss may only thin the layer."]}}}, "HfO₂": {"form": "a layer of C₆H₆N from aniline, held by N–Hf bonds, in place of some of the face's OH (aniline + OH* → C₆H₆N* + H₂O)", "molecules_in_the_cell": 5, "molecules_per_nm2": 4.2, "height_Å": 4.2, "bonds_to_the_face": {"N–Hf": {"for_each_molecule": 1.6, "mean_Å": 2.26}}, "share_of_the_face_hidden_from_above": 0.95, "widest_opening_from_above_Å": 1.2, "widest_opening_with_one_missing_Å": 2.3, "face's_protons_left_in_the_cell": {"O–H": 3}, "energy_of_adding_the_first_eV": {"r²SCAN+rVV10": 0.23, "rev-vdW-DF2": 0.34, "optB88-vdW": 0.24, "HSE06-D3(BJ)": 0.04, "ωB97M-V": 0.19, "spread": "0.30 eV (130%)"}, "loss_by_heat": {"equation": "C₆H₆N* + H* → aniline", "doubts": ["Some of these results are doubtful; see the notes after them."], "reaction_energy_with_the_by_product_in_the_gas_eV": {"r²SCAN+rVV10": 1.11, "rev-vdW-DF2": 0.84, "optB88-vdW": 1.06, "HSE06-D3(BJ)": 1.26, "ωB97M-V": 1.13, "spread": "0.42 eV (38%)"}, "vibrations": "calculated and estimated", "log10_rate_per_molecule_per_second": {"r²SCAN+rVV10": [4.8, 6.9], "rev-vdW-DF2": [6.7, 8.0], "optB88-vdW": [0.9, 4.2, 6.4], "HSE06-D3(BJ)": [0.2, 3.6, 5.9], "ωB97M-V": [0.3, 3.7, 6.0]}, "notes_on_the_results": {"doubts": ["A stretch of its way has no located saddle, and a higher one may lie there.", "Its top has no imaginary vibration among the atoms that were moved, so it's very flat, or needs more of the face to move.", "The layer is crowded, in that its weakest molecule gains 0.5 eV less than a lone one in r²SCAN+rVV10. Any one molecule's loss can relieve that, so a fast loss may only thin the layer."]}}, "loss_by_H₂O": {"equation": "C₆H₆N* + H₂O → aniline + OH*", "doubts": ["Some of these results are doubtful; see the notes after them."], "vibrations": "calculated", "notes_on_the_results": {"doubts": ["A stretch of its way has no located saddle, and a higher one may lie there.", "One of its bonds parts where no saddle was located, so its saddle is that of another stage.", "The layer is crowded, in that its weakest molecule gains 0.5 eV less than a lone one in r²SCAN+rVV10. Any one molecule's loss can relieve that, so a fast loss may only thin the layer."]}}, "notes_on_the_results": {"doubts": ["At 200 °C, with the inhibitor at 100 Pa and what it gives off at 0.1 Pa, this layer's free energy is about 1.2 eV a cell above that of the clean face, by r²SCAN+rVV10 and a lone molecule's thermal terms. So it would fill only with more of the inhibitor, or less of that gas."]}}}, "precursor_on_a_full_layer": {"W(110)": {"cell": "1.48 nm², with 136 atoms in the slab and its layer, 2×2 k-points and a cutoff of 510 eV", "whole_molecule": {"held_by": "no bond or hydrogen bond, going by distances", "shortest_distances_Å": {"its H to an inhibitor's H": 2.1}, "bader_charge_of_the_bound_molecule_e": -0.01, "binding_energy_eV": {"r²SCAN+rVV10": -0.97, "rev-vdW-DF2": -0.82, "optB88-vdW": -1.12, "spread": "0.30 eV (31%)"}, "vibrations": "estimated", "desorption": {"log10_prefactor_per_second_at_250_C": 19.1, "log10_rate_constant_per_second": {"r²SCAN+rVV10": [8.8, 10.8, 12.1], "rev-vdW-DF2": [10.6, 12.3, "at once"], "optB88-vdW": [9.4, 11.0]}}}, "fastest_reaction_by_r²SCAN+rVV10_at_250_C": {"equation": "Hf(NMe₂)₄ → C₈H₂₃HfN₄* + H*, by C–H scission", "doubts": ["Some of these results are doubtful; see the notes after them."], "sort": "scission of one of its C–H bonds", "lengths_at_its_top_Å": {"C–H, parting": 1.63}, "reaction_energy_eV": {"r²SCAN+rVV10": -0.86, "rev-vdW-DF2": -0.47, "optB88-vdW": -0.64, "spread": "0.39 eV (45%)"}, "vibrations": "estimated", "log10_prefactor_per_second_at_250_C": 11.6, "notes_on_the_results": {"doubts": ["By r²SCAN+rVV10 at 250 °C its H could return within a second, so its rate holds only if that H is carried off.", "Its saddle wasn't followed down to the reactants and the products.", "The search moved inhibitors by up to 1.9 Å across the face, and the energies include that. No barrier to those moves was calculated, so the layer may block more than this shows."]}}, "other_reactions": [{"equation": "Hf(NMe₂)₄ → Hf(NMe₂)₃* + NMe₂*", "doubts": ["Some of these results are doubtful; see the notes after them."], "r²SCAN+rVV10": {"reaction_energy_eV": -0.54}, "notes_on_the_results": {"doubts": ["At 250 °C its product mostly falls back.", "The search moved inhibitors by up to 2.3 Å across the face, and the energies include that. No barrier to those moves was calculated, so the layer may block more than this shows."]}}, {"equation": "[C₆H₅N]H* + Hf(NMe₂)₄ → [C₆H₅N]Hf(NMe₂)₃* + HNMe₂, where the inhibitor's group is in square brackets", "r²SCAN+rVV10": {"reaction_energy_with_the_by_product_in_the_gas_eV": -0.62}}]}}, "precursor_on_a_layer_with_one_molecule_missing": {"W(110)": {"cell": "1.48 nm², with 123 atoms in the slab and its layer, 2×2 k-points and a cutoff of 510 eV", "whole_molecule": {"held_by": "hydrogen bonding of its N to an inhibitor's H", "shortest_distances_Å": {"its N to an inhibitor's H": 2.35}, "height_of_its_Hf_above_the_undisturbed_layer's_highest_heavy_atom_Å": 2.6, "bader_charge_of_the_bound_molecule_e": -0.05, "binding_energy_eV": {"r²SCAN+rVV10": -1.08, "rev-vdW-DF2": -0.88, "optB88-vdW": -1.17, "spread": "0.29 eV (27%)"}, "vibrations": "estimated", "desorption": {"log10_prefactor_per_second_at_250_C": 19.1, "log10_rate_constant_per_second": {"r²SCAN+rVV10": [7.6, 9.8, 11.3], "rev-vdW-DF2": [10.0, 11.7, 12.9], "optB88-vdW": [6.4, 8.9, 10.5], "spread": [3.6, 2.8, 2.4]}}}, "fastest_reaction_by_r²SCAN+rVV10_at_250_C": {"equation": "[C₆H₅N]H* + Hf(NMe₂)₄ → [C₆H₅N]Hf(NMe₂)₃* + HNMe₂, where the inhibitor's group is in square brackets", "sort": "an attack at the inhibitor's own N–H", "lengths_at_its_top_Å": {"N–H, parting": 1.43, "H–N, forming": 1.23, "Hf–N, forming": 3.92}, "desorption_barrier_of_the_by_product_eV": "The products lie under 0.1 eV higher apart than where the path ended, which may be a strained state.", "vibrations": "estimated", "log10_prefactor_per_second_at_250_C": 11.6}, "other_reactions": [{"equation": "Hf(NMe₂)₄ → C₈H₂₃HfN₄* + H*, by C–H scission", "r²SCAN+rVV10": {"reaction_energy_eV": -1.73}}]}}, "comparison": {"about": "These are calculated steps on ideal slabs, and no forecast of whether or where a film grows, even where the methods agree. A rule that we built on such steps called 22 of 50 published cases of selective deposition rightly (44%), where always saying “no selectivity” gets 25. What follows comes from the same states as the rates above. The precursor's uptake is how often an empty site gains it for at least a second. Where the bound molecule stays that long, every collision is assumed to count, less any that a calculated saddle before that state turns back. Otherwise it's the collisions times the chance of its likeliest reaction that leaves its central atom there. It has a range where a product can fall back or carry that atom off, or where the whole molecule, if it ignored its neighbours, would fill most sites but leaves within a second, as the further step that uses that state up takes a second or no time. Where r²SCAN+rVV10 has a by-product leave within that second, its calculated exit is the further step, and gives no range. By our own criterion the inhibitor stays where a lone molecule takes the layer's form within 100 s at 100 Pa, and then can't return to the gas within a second. A form that loses an H to a metal, or an acidic one to a bare metallic nitride's N or a metal's adsorbed O (whose hop to the metal is assumed), stays instead unless it's over 0.2 eV uphill in free energy, with that H adsorbed or gone as H₂ at 0.1 Pa, and always where we lack the H's energy. The layer is then taken to be complete, unless heat removes one of its molecules, or takes one over the top of a scission on a metal (other than a β hydrogen's), within a second, which may only thin it, and the precursor then has no rate. Nor has it where a form that wouldn't last crosses such a top, or loses one of two fragments other than H, sooner than it returns to the gas. Otherwise, where no form stays the surface is taken to be clean, though a few molecules may still break there, and where only another form does, whose layer wasn't calculated, the precursor has no rate. A layer is full by our own cut-off on what a further molecule gains, and a missing molecule's site is as it was before the inhibitor came. Further bonds, cross-links and reactions of a molecule's leftover ligands are left out, and only a few sorts of loss were searched. A form that has given off a by-product is assumed not to return, though on a hydroxylated oxide it might, by taking a neighbouring OH's proton.", "the_inhibitor's_fate": {"W(110)": {"note": "These leave out its decomposition, which has no calculated rate.", "r²SCAN+rVV10": ["stays unless it decomposes", "stays unless it decomposes", "stays unless it decomposes"], "rev-vdW-DF2": ["stays unless it decomposes", "stays unless it decomposes", "stays unless it decomposes"], "optB88-vdW": ["stays unless it decomposes", "stays unless it decomposes", "stays unless it decomposes"]}, "HfO₂": {"r²SCAN+rVV10": ["thins or decomposes", "thins or decomposes", "thins or decomposes"], "rev-vdW-DF2": ["thins or decomposes", "thins or decomposes", "thins or decomposes"], "optB88-vdW": ["thins or decomposes", "thins or decomposes", "thins or decomposes"], "HSE06-D3(BJ)": ["thins or decomposes", "thins or decomposes", "thins or decomposes"], "ωB97M-V": ["reacts too slowly to stay", "thins or decomposes", "thins or decomposes"]}}, "log10_of_the_precursor's_uptake_on_W(110)_over_that_on_HfO₂": {"without the inhibitor": {"r²SCAN+rVV10": [0.0, 0.0, 0.0], "rev-vdW-DF2": [0.0, 0.0, 0.2], "optB88-vdW": [0.0, 0.0, 0.0], "spread": [0.0, 0.0, 0.2]}}, "at_250_C": {"the inhibitor": "By r²SCAN+rVV10, on W(110) the inhibitor stays unless it decomposes, and on HfO₂ it thins or decomposes. On W(110) no rate is given for the layer's loss by heat. On HfO₂ heat removes a better-held molecule of the layer in very roughly 10^-5 s (C₆H₆N* + H* → aniline, +1.1 eV). What that leaves can differ from the calculated gap. On HfO₂ H₂O removes a better-held molecule of the layer in very roughly 10^-4 s (C₆H₆N* + H₂O → aniline + OH*, -0.2 eV). What that leaves can differ from the calculated gap.", "without the inhibitor": "By r²SCAN+rVV10, on W(110) the precursor binds by 4.0 eV and stays, and is assumed to be taken up at every collision, which is an upper limit, as any barrier on its way in is left out. On HfO₂ the precursor is taken up by reacting (O–H* + Hf(NMe₂)₄ → O–Hf(NMe₂)₃* + HNMe₂), at about 10^4 s⁻¹. Its calculated uptake is within tenfold on the two by all 3 methods. It's over 1 s⁻¹ on both by all 3 methods."}}, "run_times": {"about": "Measured hours of all the calculations that this pair draws on, most of which other records share. A card is a GPU.", "programs": ["dft", "dft", "PET-MAD-S 1.6.0", "simple-dftd3 1.7"], "r²SCAN+rVV10": {"core_hours": 1400.61}, "rev-vdW-DF2": {"core_hours": 156.01}, "optB88-vdW": {"core_hours": 163.85}, "HSE06-D3(BJ)": {"core_hours": 34.07, "card_hours": 0.3}, "ωB97M-V": {"core_hours": 98.83, "card_hours": 0.68}, "searches, and other runs": {"core_hours": 746.55, "card_hours": 0.46}}}